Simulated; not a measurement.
{"material": "amorphous SiO₂/largely crystalline HfO₂ with an oxide layer of 75% Pb and 25% Th", "family": "dipole layers between amorphous silica and largely crystalline hafnia", "design": {"dopant": "Pb", "codopant": "Th", "share": 25}, "added_cations_1e14_per_cm2": {"Pb": 5.44, "Th": 1.81}, "method": "Learned potentials made this structure. NEP89 quenched the two films, and PET-MAD relaxed them, and then, with every mass set to 25 u, melted the middle of the stack at 5000 K, held it at 3200 K for 4.5 ps, cooled it to 1400 K in 9 ps and then to 100 K, and relaxed it. r²SCAN at 500 eV (PAW, Γ point, dipole correction) then relaxed it for up to 12 steps, towards 0.12 eV/Å. Atoms tagged 0 stayed where the potentials put them, and those tagged 2 moved as one body. The undoped stacks' and crystalline oxides' values were calculated beforehand in the DFT code, with the same PAW files. A threshold shift is the vacuum step of a blank, which is the same stack with a layer of HfO₂, less this stack's.", "check_against_measurements": "This method missed its check: for six elements, differences between mean shifts were 0.32 V off, where 0.25 was allowed and predicting no change gives 0.44. That supports a large change's direction, and not its size. The other quantities are unchecked. No measured shift was compared for Pb. No measured shift was compared for Th.", "limits": "There is no silicon channel, gate metal or fixed charge, and the layer was put at the interface by hand. The potentials have no explicit long-range electrostatics. PET-MAD's energies favour large dipoles more than r²SCAN's do, so it probably exaggerates differences between layers. The slab's free faces can set its gap. The melt's height is fixed by an assumed volume for each oxide, which the added thickness mostly repeats.", "note": "This is one small glass. Its step scatters from glass to glass by 0.6 to 1.2 V, depending on the layer, so only the mean of many is a prediction. A state's shares are as the DFT code divides it among the atoms, and another division would give other shares.", "zero_of_the_shifts": "The blank only adds HfO₂ to HfO₂, which should shift nothing, yet its vacuum step lies 0.26 ± 0.05 V from that of the stack with no layer, for an unknown cause. So the zero of these shifts is unsure by about that much, and those from the blank were mostly more negative than the measured ones.", "threshold_shift_of_all_cells_V": {"mean": -0.705, "standard_error": 0.078, "cells": 128, "mean_from_the_stack_with_no_layer": -0.44}, "r2SCAN": {"vacuum_step_hafnia_less_silica_eV": -0.368, "slab_gap_eV": 3.346, "highest_filled_state_shares": {"O": 0.93, "Si": 0.0, "Hf": 0.04, "Th": 0.0, "Pb": 0.02}, "lowest_empty_state_shares": {"O": 0.41, "Si": 0.02, "Hf": 0.02, "Th": 0.02, "Pb": 0.53}, "threshold_shift_V": -1.258, "largest_force_left_eV_per_angstrom": 2.378, "dopants": {"Pb": {"effective_coordination_number": 3.45, "oxygen_bond_angstrom": 2.348, "share_of_its_oxygens_on_Si": 0.47, "share_of_its_oxygens_on_Hf": 0.59}, "Th": {"effective_coordination_number": 6.17, "oxygen_bond_angstrom": 2.368, "share_of_its_oxygens_on_Si": 0.08, "share_of_its_oxygens_on_Hf": 0.92}}, "Si_O_Si_bridges": 43, "oxygens_on_one_Si": 10, "O_O_bonds": 0}, "structure_from_the_learned_potentials": {"cell_angstrom": [10.5, 10.5, 30.0], "elements": "O Si O O O O O O O O O O O Si Si Si O O Si Si O O O O Si Si O Si Si O Si O Si O O O O Si O Si Si O O O Si O O O O O Si O O O O O O O Si O Si O Si O O Si Si Si Si O O O O Hf O O O Hf O O O Hf O O Hf O O Hf Hf O O Hf O O O O Hf O O O O Hf Hf O Hf O Hf Hf O Hf O O O Hf O O Hf O O Hf O O O Hf Hf O Hf O O O O Hf Hf O O Hf O O O O O Hf O O Th Pb O Pb O O O Pb Pb Th O Pb O O O O Pb O", "tags": "100110001110111100110010000011100110110001111101011010011110000111001100121121222111221122211111122121222221211212221121221121112212211221112221111111111111111111", "positions_angstrom": [[6.541, 0.841, 12.357], [8.002, 7.991, 6.194], [7.133, 3.147, 7.565], [7.874, 6.606, 9.665], [0.759, 4.36, 9.813], [8.863, 3.274, 5.657], [6.727, 7.056, 5.807], [1.797, 2.548, 8.644], [10.091, 8.137, 12.629], [4.146, 5.241, 12.596], [2.176, 6.194, 11.026], [3.029, 1.208, 6.73], [9.532, 0.145, 12.111], [6.256, 9.83, 11.892], [9.92, 5.973, 15.814], [2.718, 6.074, 12.566], [7.755, 9.486, 5.532], [6.931, 1.698, 5.308], [4.782, 4.432, 11.327], [3.457, 9.011, 12.396], [6.109, 5.636, 7.94], [7.339, 0.576, 7.668], [0.68, 4.884, 16.056], [2.779, 5.827, 8.545], [5.842, 5.8, 6.353], [6.678, 1.872, 8.435], [9.803, 2.257, 8.113], [6.895, 0.259, 6.109], [4.632, 9.041, 9.655], [1.618, 5.201, 13.356], [2.213, 4.97, 16.622], [10.271, 7.116, 8.325], [10.006, 3.238, 6.794], [0.19, 2.206, 13.387], [5.654, 3.197, 11.91], [5.298, 10.439, 6.112], [5.841, 5.328, 10.532], [6.906, 2.204, 11.579], [10.113, 4.796, 7.24], [2.876, 5.554, 6.946], [8.895, 7.682, 8.983], [7.062, 2.056, 9.977], [8.866, 5.636, 16.999], [5.814, 9.931, 10.336], [9.174, 9.102, 11.72], [8.384, 2.61, 12.128], [8.03, 8.326, 7.778], [3.481, 4.042, 10.405], [1.516, 6.285, 6.361], [2.515, 10.129, 13.015], [9.809, 1.759, 12.136], [4.183, 9.732, 8.277], [5.059, 9.175, 12.76], [0.881, 2.665, 6.145], [4.234, 6.1, 6.222], [9.318, 8.751, 10.131], [2.956, 7.588, 13.071], [3.435, 8.916, 10.75], [2.264, 5.051, 9.879], [3.01, 3.944, 6.752], [10.464, 6.344, 6.901], [6.355, 4.455, 5.537], [4.367, 0.51, 7.315], [0.254, 7.351, 15.889], [0.012, 2.023, 10.681], [6.289, 6.333, 9.364], [2.219, 2.569, 7.064], [7.271, 3.165, 5.952], [0.367, 2.794, 9.339], [5.31, 7.605, 9.386], [9.401, 7.14, 5.895], [5.075, 1.674, 8.218], [4.619, 9.032, 18.477], [9.06, 10.041, 24.264], [9.962, 0.497, 17.292], [4.761, 9.019, 15.859], [5.56, 8.577, 22.871], [7.626, 6.653, 18.314], [2.06, 0.8, 22.684], [2.061, 3.326, 22.873], [7.311, 0.834, 24.64], [5.104, 0.065, 17.19], [0.248, 4.998, 20.422], [5.041, 4.068, 18.199], [7.309, 7.459, 23.161], [3.808, 6.085, 24.632], [2.224, 8.996, 16.575], [1.981, 5.891, 20.215], [2.061, 10.042, 24.266], [3.811, 8.893, 24.692], [9.058, 0.795, 22.681], [2.414, 9.078, 20.67], [6.41, 0.718, 18.654], [9.188, 2.673, 18.888], [7.783, 4.991, 19.626], [7.306, 7.348, 21.128], [5.879, 0.957, 20.575], [3.81, 0.835, 24.636], [2.06, 8.575, 22.873], [4.252, 9.986, 20.784], [5.561, 6.051, 22.679], [3.318, 2.996, 18.569], [3.81, 2.21, 23.165], [9.06, 3.32, 22.876], [5.56, 4.794, 24.261], [7.307, 3.645, 24.691], [3.809, 7.461, 23.162], [9.194, 3.809, 20.53], [7.309, 8.893, 24.688], [3.726, 7.87, 17.09], [1.556, 10.254, 19.348], [0.312, 3.642, 24.691], [4.355, 2.294, 20.265], [5.561, 10.044, 24.264], [9.062, 8.572, 22.873], [0.308, 6.083, 24.641], [5.63, 8.386, 20.292], [3.665, 7.444, 21.053], [9.064, 6.044, 22.68], [8.846, 8.606, 20.632], [2.054, 6.049, 22.682], [3.811, 3.644, 24.69], [6.871, 0.156, 16.2], [8.076, 10.258, 17.776], [0.31, 7.455, 23.166], [8.584, 8.589, 16.818], [0.21, 1.271, 19.35], [9.17, 5.695, 14.425], [0.311, 8.892, 24.692], [7.31, 6.086, 24.632], [2.187, 7.619, 18.99], [2.06, 4.793, 24.264], [7.309, 2.207, 23.166], [0.454, 8.134, 21.1], [3.901, 1.525, 17.391], [0.311, 2.207, 23.165], [5.56, 3.327, 22.87], [5.653, 6.552, 19.329], [3.383, 4.588, 20.455], [0.11, 2.271, 21.054], [5.563, 0.801, 22.684], [9.06, 4.792, 24.264], [0.308, 0.832, 24.636], [7.211, 8.62, 18.879], [0.365, 8.648, 17.783], [2.293, 2.968, 13.851], [3.247, 6.135, 16.131], [6.909, 8.308, 15.192], [2.239, 4.984, 18.25], [7.192, 2.532, 21.041], [6.174, 6.73, 16.745], [9.92, 5.766, 12.431], [9.864, 2.821, 16.752], [5.626, 4.606, 20.426], [7.579, 8.917, 12.084], [5.414, 4.679, 16.12], [7.03, 9.847, 21.006], [9.342, 10.182, 19.528], [1.356, 2.45, 18.257], [9.427, 7.373, 19.124], [0.84, 9.426, 14.33], [2.893, 3.602, 16.089]]}, "structure_after_r2SCAN": {"cell_angstrom": [10.5, 10.5, 30.0], "elements": "O Si O O O O O O O O O O O Si Si Si O O Si Si O O O O Si Si O Si Si O Si O Si O O O O Si O Si Si O O O Si O O O O O Si O O O O O O O Si O Si O Si O O Si Si Si Si O O O O Hf O O O Hf O O O Hf O O Hf O O Hf Hf O O Hf O O O O Hf O O O O Hf Hf O Hf O Hf Hf O Hf O O O Hf O O Hf O O Hf O O O Hf Hf O Hf O O O O Hf Hf O O Hf O O O O O Hf O O Th Pb O Pb O O O Pb Pb Th O Pb O O O O Pb O", "tags": "100110001110111100110010000011100110110001111101011010011110000111001100121121222111221122211111122121222221211212221121221121112212211221112221111111111111111111", "positions_angstrom": [[6.507, 0.851, 12.384], [8.002, 7.991, 6.194], [7.133, 3.147, 7.565], [7.868, 6.596, 9.653], [0.74, 4.345, 9.814], [8.863, 3.274, 5.657], [6.727, 7.056, 5.807], [1.797, 2.548, 8.644], [10.038, 8.079, 12.571], [4.039, 5.243, 12.601], [2.13, 6.211, 10.999], [3.029, 1.208, 6.73], [9.464, 0.137, 12.105], [6.237, 9.84, 11.882], [9.252, 6.246, 15.808], [2.624, 6.121, 12.552], [7.755, 9.486, 5.532], [6.931, 1.698, 5.308], [4.721, 4.452, 11.338], [3.4, 9.067, 12.389], [6.109, 5.636, 7.94], [7.339, 0.576, 7.668], [0.049, 5.681, 16.587], [2.779, 5.827, 8.545], [5.842, 5.8, 6.353], [6.678, 1.872, 8.435], [9.803, 2.257, 8.113], [6.895, 0.259, 6.109], [4.616, 9.048, 9.666], [1.477, 5.336, 13.362], [1.512, 5.075, 16.793], [10.271, 7.116, 8.325], [10.006, 3.238, 6.794], [0.087, 2.255, 13.343], [5.612, 3.212, 11.881], [5.298, 10.439, 6.112], [5.783, 5.372, 10.555], [6.855, 2.206, 11.581], [10.113, 4.796, 7.24], [2.876, 5.554, 6.946], [8.895, 7.682, 8.983], [7.036, 2.042, 9.974], [8.076, 5.955, 16.884], [5.794, 9.952, 10.331], [9.138, 9.083, 11.712], [8.339, 2.634, 12.086], [8.03, 8.326, 7.778], [3.442, 4.049, 10.393], [1.516, 6.285, 6.361], [2.496, 10.186, 13.017], [9.74, 1.743, 12.102], [4.183, 9.732, 8.277], [5.027, 9.181, 12.731], [0.881, 2.665, 6.145], [4.234, 6.1, 6.222], [9.28, 8.773, 10.107], [2.91, 7.625, 13.045], [3.406, 8.931, 10.732], [2.233, 5.059, 9.879], [3.01, 3.944, 6.752], [10.464, 6.344, 6.901], [6.355, 4.455, 5.537], [4.367, 0.51, 7.315], [-0.745, 7.761, 15.604], [-0.012, 1.978, 10.657], [6.273, 6.342, 9.372], [2.219, 2.569, 7.064], [7.271, 3.165, 5.952], [0.364, 2.784, 9.348], [5.314, 7.626, 9.358], [9.401, 7.14, 5.895], [5.075, 1.674, 8.218], [3.871, 9.2, 18.493], [8.272, 10.161, 24.379], [9.326, 0.551, 17.437], [4.098, 9.202, 15.907], [4.771, 8.698, 22.986], [6.976, 6.886, 18.343], [1.271, 0.921, 22.799], [1.272, 3.446, 22.987], [6.522, 0.955, 24.755], [4.372, 0.271, 17.277], [-0.467, 5.07, 20.496], [4.412, 4.123, 18.528], [6.52, 7.579, 23.276], [3.02, 6.206, 24.747], [1.595, 8.613, 16.587], [1.283, 5.914, 20.377], [1.272, 10.163, 24.38], [3.023, 9.013, 24.807], [8.27, 0.915, 22.796], [1.586, 9.117, 20.781], [5.633, 0.866, 18.79], [8.563, 2.773, 18.924], [7.107, 5.164, 19.636], [6.477, 7.433, 21.214], [5.099, 1.116, 20.719], [3.022, 0.955, 24.75], [1.272, 8.696, 22.988], [3.452, 10.051, 20.826], [4.772, 6.172, 22.794], [2.66, 3.075, 18.955], [3.021, 2.33, 23.28], [8.271, 3.441, 22.991], [4.772, 4.915, 24.376], [6.518, 3.765, 24.806], [3.02, 7.582, 23.277], [8.457, 3.876, 20.556], [6.52, 9.013, 24.802], [3.372, 7.865, 17.133], [0.754, 10.224, 19.393], [-0.477, 3.762, 24.806], [3.424, 2.254, 20.65], [4.772, 10.164, 24.379], [8.273, 8.692, 22.988], [-0.481, 6.203, 24.756], [4.83, 8.56, 20.358], [2.928, 7.514, 21.163], [8.275, 6.165, 22.795], [8.053, 8.761, 20.753], [1.266, 6.17, 22.797], [3.022, 3.765, 24.805], [6.182, 0.302, 16.356], [7.374, 10.44, 17.962], [-0.479, 7.576, 23.281], [7.87, 8.736, 17.055], [-0.499, 1.322, 19.496], [8.881, 5.534, 14.482], [-0.478, 9.012, 24.807], [6.521, 6.206, 24.747], [1.334, 7.624, 19.219], [1.271, 4.914, 24.379], [6.52, 2.328, 23.281], [-0.38, 8.358, 21.249], [3.275, 1.845, 17.455], [-0.478, 2.327, 23.28], [4.771, 3.447, 22.985], [4.894, 6.756, 19.254], [2.763, 4.678, 20.623], [-0.67, 2.371, 21.163], [4.774, 0.921, 22.798], [8.272, 4.913, 24.379], [-0.481, 0.953, 24.751], [6.479, 8.797, 19.022], [-0.301, 8.635, 17.812], [2.023, 3.084, 13.984], [2.841, 5.944, 16.377], [6.366, 8.63, 15.271], [1.641, 4.901, 18.411], [6.418, 2.708, 21.119], [5.46, 6.923, 16.746], [9.742, 5.739, 12.519], [9.611, 2.859, 16.81], [5.011, 4.964, 20.594], [7.541, 8.902, 12.073], [4.87, 4.752, 16.443], [6.203, 9.966, 21.13], [8.528, 10.382, 19.726], [0.773, 2.429, 18.47], [8.709, 7.551, 19.236], [0.75, 9.359, 14.399], [1.56, 3.683, 15.98]]}, "run_times": ["melt and quench of 2 cells with the learned potential PET-MAD, 64 runs (162 atoms): 2,107 to 6,017 s each on 4 vCPUs (AMD EPYC, Intel Xeon).", "r²SCAN relaxation, 128 runs (162 atoms): 150 to 1,161 s each on 16 vCPUs (AMD EPYC, Intel Xeon).", "HSE06 single point, 4 runs (162 atoms): 513 to 1,019 s each on 16 vCPUs (AMD EPYC, Intel Xeon)."]}